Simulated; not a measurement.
{"formula": "Sr2TaN3", "space_group": "C2/c", "property": "point defect", "of": {"defect": "interstitial Ta"}, "method": {"name": "r²SCAN supercell at one k-point, searched from several starting structures in PBEsol, relaxed in VASP, given its energies by single points in our DFT code, corrected for its size, and set against HSE06's band edges", "program": "VASP 6.6.1 for the supercells' structures, with our DFT code for their energies, our DFT code for the band edges and the permittivity, and pydefect 0.10.1 for the correction", "known_error": "This sort of defect wasn't checked systematically, but donors' levels deeper than 0.1 eV were 0.4 eV from measured ones on average, and anion vacancies' 0.6 eV; formation energies were 0.5 eV off for Schottky and Frenkel pairs, nearly all in halides, and a like calculation of neutral oxygen vacancies was 0.8 eV off. All those tests but the oxygen vacancies' had VASP's energies for the supercells, and not our DFT code's. The cells weren't relaxed again in our DFT code, which would usually change the energies only slightly. A capture's relaxation and emission peak are more sensitive to that."}, "notes": ["Charges from +5 to −1 were calculated, in a supercell of 72 atoms whose images lie 10.6 Å apart. There, at one mean-value k-point, away from Γ, VASP relaxed 19 defect structures with PBEsol, and then, with r²SCAN, the best at each charge that the defect held. A relaxation stops, often at its first step in the second functional, once it is predicted to gain under 4 meV more in the first or 8 meV in the second, and that gain is counted. One that runs out of steps may have up to 50 meV left. The size correction (after Kumagai and Oba) uses a static permittivity of 12.4 to 15.8 by axis.", "The remaining notes are on the crystal's structure and ground state.", "The gap in r²SCAN is typically 20 to 30% too narrow, by our tests."], "caution": "Some of these results are doubtful; see the notes after them.", "structure": {"cell": {"a": 6.014, "b": 11.276, "c": 12.593, "beta": 92.23}, "sites": [["Sr", "8f", 0.2309, 0.116, 0.4234], ["Sr", "8f", 0.2445, 0.2013, 0.8594], ["Ta", "8f", 0.2347, 0.4982, 0.3364], ["N", "4e", 0, 0.5822, 0.25], ["N", "4e", 0, 0.9999, 0.25], ["N", "8f", 0.1714, 0.3373, 0.3745], ["N", "8f", 0.2117, 0.0934, 0.0411]], "relaxed_in": "r²SCAN", "starting_structure": "a measured one from the Crystallography Open Database"}, "values": {"host_band_gap_eV": 3.51, "stable_charges": [5, 3, 2, 1, 0, -1], "transition_levels": [{"charges": "+5/+3", "above_valence_band_eV": 1.23, "below_conduction_band_eV": 2.28}, {"charges": "+3/+2", "above_valence_band_eV": 1.96, "below_conduction_band_eV": 1.55}, {"charges": "+2/+1", "above_valence_band_eV": 1.98, "below_conduction_band_eV": 1.53}, {"charges": "+1/0", "above_valence_band_eV": 2.42, "below_conduction_band_eV": 1.1}, {"charges": "0/-1", "above_valence_band_eV": 2.71, "below_conduction_band_eV": 0.81}], "formation_energy_with_fermi_level_at_valence_band_top_eV": {"+5": -5.03, "+4": -3.32, "+3": -2.56, "+2": -0.6, "+1": 1.38, "0": 3.8, "-1": 6.5}, "formation_energy_with_fermi_level_in_mid_gap_eV": 2.71, "growth_for_these_energies": {"favours_the_defect": "most", "chemical_potentials_from_elements_at_0_K_eV": {"Ta": -0.23}, "in_equilibrium_with": ["elemental Sr", "solid Ta₂N from the Materials Project"]}, "opposite_growth": {"chemical_potentials_from_elements_at_0_K_eV": {"Ta": -3.53}, "in_equilibrium_with": ["N₂ gas at 1000 K and 1 bar", "solid Sr₅TaN₅ (structure by analogy)"], "adds_to_formation_energy_eV": 3.3}, "unpaired_electrons": {"+5": 0, "+3": 0, "+2": 1, "+1": 0, "0": 1, "-1": 0}, "capture_of_a_carrier": {"charge_before": 5, "captures": "electron", "zero_phonon_line_eV": 1.8, "relaxation_energy_eV": 0.53, "mean_phonon_energy_meV": 46, "huang_rhys_factor": null, "classical_barrier_to_nonradiative_capture_eV": null, "emission_peak_if_radiative_eV": 1.28, "emission_width_at_300_K_eV": 0.43}}, "ground_state": {"method": "r²SCAN", "program": "our DFT code", "energy_above_hull_meV_per_atom": 0, "magnetic_order": "none"}, "notes_on_the_results": {"notes": ["Aligned by the mean electrostatic potential, HSE06's valence-band top lies 0.46 eV below r²SCAN's, and its conduction-band bottom 0.17 eV above r²SCAN's, whose gap is 2.88 eV with the supercell's settings. These values leave out spin–orbit coupling, which hardly changes the ground state's gap. Unless it is said below, a deep level stays put while those edges move, so its depth changes by that edge's shift.", "The formation energies and levels are from single points in our DFT code with r²SCAN, at the same k-point, on the structures that VASP relaxed: the perfect cell's and the defect's at charges of +5, +4, +3, +2, +1, 0 and −1. The elements' energies are our DFT code's too, as the chemical potentials are. The structures, the spins, the orbitals that decide which states count and the relaxation that follows a capture are VASP's. So are r²SCAN's own gap and band edges above, and the energy by which the perfect crystal traps a carrier, which therefore compares only roughly with the energies here.", "The level (+5/+3) takes more than one electron at once (negative U), and there the charge +4 lies 0.47 eV higher.", "At a charge of +3, it has 3 N at 1.91 to 1.95 Å, and one Sr atom has moved 1.5 Å away from it. At a charge of +2, with one unpaired electron and 53% of the atoms' spin on two Ta, it has 3 N at 1.94 to 2.07 Å, and 2 Sr atoms have moved 0.9 to 1.0 Å away from it. At a charge of +1, it has 3 N at 1.96 to 2.08 Å, and 2 Sr atoms have moved 0.9 to 1.0 Å away from it. At a charge of +5, it has 4 N at 1.92 to 1.97 Å, and one N atom has moved 1.0 Å towards it. At a charge of 0, with one unpaired electron and 51% of the atoms' spin on one Ta, it has 3 N at 2.01 to 2.20 Å, and 2 Sr atoms have moved 0.9 to 1.0 Å away from it.", "From its element at 0 K, whatever else that would form, it costs 0.24 eV less.", "At a charge of +5 the defect can capture an electron from the conduction-band bottom, which frees 1.80 eV. The atoms then move, by 3.4 amu^½ Å in mass-weighted distance, and give 0.53 eV to phonons, so the emission peaks at 1.28 eV. Of that relaxation, 0.28 eV is the correction for the cell's size, mostly for the ions' polarisation beyond it. The motion and its forces are only those within the cell. By the forces that set off that motion, the phonons' mean energy is 46 meV. That makes the band 0.37 eV wide at half its height in the cold, and 0.43 eV at 300 K. The classical barrier to capture and the Huang–Rhys factor are too sensitive to the small forces that were left on the initial structure to be given. Any error in HSE06's gap passes into these energies. This capture is at the level (+5/+4), 1.71 eV above the valence-band top and 1.80 eV below the conduction-band bottom. That isn't among the levels above, since the state at a charge of +4 misses being stable by 0.47 eV where it comes nearest. In that state, with one unpaired electron and 50% of the atoms' spin on one Ta, it has 4 N at 1.94 to 2.09 Å, and one N atom has moved 1.0 Å towards it. Stiff modes rule the phonons' mean energy, so a Huang–Rhys factor made from it would be a lower bound. This isn't the light of a transition within Ta's own d or f shells, which wasn't calculated. The electron is taken from its band's edge, though by this method it first traps itself in this crystal, by perhaps 0.22 eV, which would lower the zero-phonon line by as much. In our tests in GaN, this method's emission peaks were 0.15 to 0.9 eV too low.", "Where Ta has a partly filled d or f shell, its levels are less sure, since r²SCAN misplaces such a shell. At a charge of +5 the correction for the cell's size is 3.6 eV. It takes the charge as a point, and hasn't been tested here at so high a charge, so what rests on that state is less sure than usual.", "N₂ is taken as no richer than at 1000 K and 1 bar, and all else is at 0 K. With the Fermi level less than 1.01 eV above the valence-band top its energy is below zero, so it would form until it had pushed the Fermi level back.", "The size correction reaches 3.6 eV, so the energy at a charge of +5 and +4 is less sure. The charge +2 is stable by only 0.01 eV, which is within this method's error, so it may not be stable at all. Its structure at a charge of −1 isn't described here, and may differ by bonds that are broken or made. Each charge's spin was chosen at a k-point that splits degenerate levels, and in PBEsol unless another came close there, so a higher one may be the true one. Only its likeliest places were calculated, so a lower one may have been missed. Only the nearest neighbours are listed, so longer bonds may be left out. HSE06 often makes so wide a gap too narrow, by a few tenths of an eV or, in the widest, by over 2 eV, so levels may lie further from one edge or both than is given, and one just inside the true gap may be missed. The edges' error also passes into the formation energies of charged states, and of those with a shallow or localised carrier.", "The remaining notes are on the crystal's structure and ground state.", "An estimate puts this formula's other structure higher. It rests on a stored DFT result in our DFT code's r²SCAN+rVV10, shifted by a fit to the scale of our DFT code's r²SCAN. Only the shift depends on a structure that a learned potential relaxed."]}, "run_times": {"this_property": ["Our DFT code, r²SCAN single point, 9 runs: from 11 s (72 atoms, 1 k-point) to 2.6 min (73 atoms, 1 k-point, spin-polarised, charged cell) on 4 vCPUs, summing to 11 min.", "Our DFT code, HSE06 single point with band energies (24 atoms, 24 k-points, bands at 6 k-points): 3.8 min on 16 vCPUs (AMD EPYC).", "Our DFT code, r²SCAN single point with band energies (24 atoms, 50 k-points, bands at 4 k-points): 10 s on 16 vCPUs (AMD EPYC).", "Our DFT code, r²SCAN DFPT Γ-point phonons, permittivity and Born charges with their ground state (24 atoms, 40 k-points, further k-points of its own for the field's response): 67 s on 16 vCPUs (AMD EPYC).", "pydefect, finite-size charge corrections, 26 runs: 2 to 3 s each on 4 vCPUs, summing to 55 s.", "Its runs, timed or not, include those on the perfect crystal, and any on an element, but not those behind its hull of competing phases."]}}